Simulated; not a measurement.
{"formula": "Cs5NbS4Br2", "space_group": "Amm2", "property": "orbital make-up of the electronic states", "method": {"name": "r²SCAN+rVV10, with Löwdin's projections of the states", "program": "our DFT code", "known_error": "In our tests on 61 crystals, our DFT code and VASP agreed within 0.05 eV on a centre and 1 point on a share nine times in ten, but another choice of orbitals often changes a share by 10 to 60% of itself, and typically moves a centre by 0.1 eV, or by 0.3 for an early metal's d and 0.7 for a metal's p."}, "notes": ["Our DFT code projects the states on free atoms' orbitals, made orthogonal by Löwdin's method, and our own script averages over energy, so counts and shares are approximate.", "A shell's centre is the mean energy of the middle 80% of its filled states, over all its element's atoms, and its marks are the means around their 10% and 90% points. Its count includes its share of the bonds, so a formally empty shell has one too.", "Energies are from the valence-band top, and states are counted down to −17 eV. A shell may have gaps between its marks, so its centre is a mean and needn't be a level. Weight in a distant band can pull a mark far out, and the centre too.", "The shares of the highest filled and the lowest empty state are means over any states that are degenerate with them. Those within 0.3 eV can differ, since a flatter band nearby can outweigh that state.", "The rest of the states lies in shells that aren't named, such as most elements' outer s, or in no orbital, as between the atoms. Most metals' empty p shells aren't projected on, so their neighbours' counts and shares take in part of that weight.", "The empty d shell of Cs isn't projected on, so the other atoms' shares take in part of that weight.", "These states are calculated without spin–orbit coupling, which would split Br 4p and Cs 5p.", "The remaining notes are on the crystal's structure and ground state.", "The gap in r²SCAN+rVV10 is typically 20 to 30% too narrow, by our tests."], "structure": {"cell": {"a": 10.505, "b": 11.506, "c": 8.184}, "sites": [["Cs", "2a", 0, 0, 0], ["Cs", "8f", 0.2701, 0.1865, 0.457], ["Nb", "2b", 0.5, 0, 0.9358], ["S", "4c", 0.321, 0, 0.0954], ["S", "4e", 0.5, 0.1582, 0.768], ["Br", "4d", 0, 0.2267, 0.7125]], "relaxed_in": "r²SCAN+rVV10", "starting_structure": "a calculated one from the Alexandria database"}, "values": {"filled_shells": {"Cs 5p": {"electrons_per_atom": 6.0, "centre_eV": -7.51, "lower_mark_eV": -7.8, "upper_mark_eV": -7.3}, "Nb 4d": {"electrons_per_atom": 3.8, "centre_eV": null, "lower_mark_eV": null, "upper_mark_eV": -1.6}, "S 3p": {"electrons_per_atom": 4.9, "centre_eV": -1.11, "lower_mark_eV": -2.0, "upper_mark_eV": -0.1}, "Br 4p": {"electrons_per_atom": 5.8, "centre_eV": -1.4, "lower_mark_eV": -1.8, "upper_mark_eV": -1.0}}, "shares_within_0.3_eV_of_the_valence_band_top_percent": {"S 3p": 96, "Br 4p": 1, "the rest": 4}, "shares_within_0.3_eV_of_the_conduction_band_bottom_percent": {"Nb 4d": 58, "S 3p": 27, "the rest": 15}, "shares_of_the_highest_filled_state_percent": {"S 3p": 96, "the rest": 3}, "shares_of_the_lowest_empty_state_percent": {"Nb 4d": 57, "S 3p": 23, "the rest": 20}}, "ground_state": {"method": "r²SCAN+rVV10", "program": "our DFT code", "energy_above_hull_meV_per_atom": 76, "magnetic_order": "none"}, "notes_on_the_results": {"notes": ["Part of Nb 4d lies far down, among the s bands, which pull its lower mark down to −7.4 eV, and can pull its centre too, which comes out at −2.05 eV, so neither is given as a value.", "The highest energy at which Cs 5p holds most of the states is −7.13 eV, and the next band begins 4.95 eV above that."]}, "run_times": {"this_property": ["Our DFT code, r²SCAN+rVV10 single point with density of states (12 atoms, 48 k-points, 486-point k-mesh for the density of states): 1.7 min on 16 vCPUs (Intel Xeon)."]}}